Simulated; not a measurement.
{"formula": "LiSr2TaN3F", "space_group": "Pbca", "property": "Bader charges", "method": {"name": "r²SCAN, with Bader's analysis of the density", "program": "our DFT code", "known_error": "In our tests on over 100 crystals, our DFT code's and VASP's mean charges of an element differed by 0.01 e in the median, and by about 0.3 e at most, in perchlorates, where our DFT code's match a calculation with all the electrons."}, "notes": ["Sites are numbered by element in the order of the structure's list, and are given only where an element's atoms differ by 0.05 e or more.", "A Bader charge is not an oxidation state: in a salt it's usually smaller, and in an alloy it also counts how the atoms share the space.", "Our own script averages the atoms' charges, and gives any maximum of the density on a bond between two like atoms of a non-metal or metalloid to those atoms.", "The values leave out spin–orbit coupling.", "The remaining notes are on the crystal's structure and ground state.", "The gap in r²SCAN is typically 20 to 30% too narrow, by our tests."], "structure": {"cell": {"a": 5.626, "b": 15.869, "c": 10.747}, "sites": [["Li", "8c", 0.2064, 0.0219, 0.1657], ["Sr", "8c", 0.2047, 0.0854, 0.4497], ["Sr", "8c", 0.2184, 0.2149, 0.1311], ["Ta", "8c", 0.1642, 0.1339, 0.8447], ["N", "8c", 0.1778, 0.611, 0.6805], ["N", "8c", 0.1906, 0.249, 0.3818], ["N", "8c", 0.2488, 0.5754, 0.994], ["F", "8c", 0.0431, 0.5825, 0.2552]], "relaxed_in": "r²SCAN", "starting_structure": "a calculated one from the Materials Project"}, "values": {"mean_charges_e": {"Li": 0.89, "Sr": 1.53, "Ta": 2.35, "N": -1.8, "F": -0.9}, "charges_of_unlike_sites_e": {"N1": -1.8, "N2": -1.76, "N3": -1.82}, "mean_basin_volumes_Å3": {"Li": 3.1, "Sr": 17.2, "Ta": 12.5, "N": 18.6, "F": 14.3}}, "ground_state": {"method": "r²SCAN", "program": "our DFT code", "energy_above_hull_meV_per_atom": 0, "magnetic_order": "none"}, "run_times": {"this_property": ["Our DFT code, r²SCAN single point with Bader charges (64 atoms, 48 k-points): 44 s on 16 vCPUs (AMD EPYC)."]}}